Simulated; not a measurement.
{"material": "amorphous Ta₇₁Hf₂₉ oxide", "family": "optical oxide films and glasses", "design": {"base": "Ta", "second": "Hf", "second_percent": 29, "third": null, "third_percent": 0, "fourth": null, "fourth_percent": 0}, "nominal_atomic_percent": {"Hf": 8.64, "O": 70.19, "Ta": 21.16}, "method": "One cell of this glass, which learned potentials quenched from the melt and DFT then relaxed. One cell's values scatter about the glass's. Springs kept the hot anions from pairing. So fast a quench leaves more disorder than a real glass has, and the composition may really crystallise or unmix. VASP then calculated the cells in r²SCAN+rVV10 at one k-point, without spin. A learned potential proposes how the ions follow a strain or a field, and directions in which it slides are pinned. That can leave one cell's modulus a fifth too high. The moduli are Voigt's averages, an upper bound. Neighbours are counted within 1.32 times the cation's usual distance to its three nearest anions, and their means are over the cations. The mean bond length averages each kind of bond's median. The formation energy is from the elements' crystals and molecules, with no correction. The electrons' responses are plain r²SCAN's. The spectrum is of independent electrons on a finer mesh, with the empty bands raised by HSE06's shift. Tauc's line is fitted where α is 30,000 to 200,000 per cm, and no gap is given where it ends well below the cells' lowest transitions. The index is at 633 nm, from ε∞ in a finite field, with that spectrum's dispersion.", "check_against_measurements": {"summary": "Against measurements on dense films and bulk glasses of oxides and oxynitrides, this method's mean error, and its root-mean-square error in a change, were: density 1% low and 5% (45 cases); Young's modulus 18% low and 21% (29 cases); index 1% high and 3% (34 cases); dielectric constant κ 3% low and 37% (76 cases); Tauc gap 13% low and 23% (31 cases, and 1 with no value). Over amorphous materials of all sorts, they were 1% high and 2% for 50 bond lengths, and 1% high and 13% for 53 coordination numbers. No formation energy or thermal conductivity was compared.", "properties": {"density": {"bar": "met", "least_change_taken_as_resolved": "12%"}, "Young's modulus": {"bar": "missed, with an error in a change of 21% (23% among films), against a bar of 11% and 64% for predicting no change", "least_change_taken_as_resolved": "26%"}, "refractive index": {"bar": "missed, with an error in a change of 4.1% among films, against a bar of 3.5% and 19% for predicting no change", "least_change_taken_as_resolved": "7%"}, "dielectric constant κ": {"bar": "missed, with an error in a change of 37% (45% among films), against a bar of 15% and 90% for predicting no change", "least_change_taken_as_resolved": "57%"}, "Tauc gap": {"bar": "missed, with an error in a change of 23%, against a bar of 9% and 39% for predicting no change", "least_change_taken_as_resolved": "26%"}, "mean bond length": {"bar": "missed, with an error in a change of 2.7% among films, against a bar of 2% and 22% for predicting no change", "least_change_taken_as_resolved": "4%"}, "mean coordination number": {"bar": "missed, with an error in a change of 13% (15% among films), against a bar of 10% and 69% for predicting no change", "least_change_taken_as_resolved": "17%"}}}, "atoms_in_the_cell": {"Hf": 9, "O": 73, "Ta": 22}, "density_g_per_cm3": 8.492, "youngs_modulus_gpa": 126.915, "mean_coordination": 6.129, "mean_bond_length_angstrom": 2.018, "formation_energy_ev_per_atom": -3.197, "static_dielectric_constant": 21.207, "refractive_index": 2.166, "tauc_gap_ev": 4.53, "bulk_modulus_gpa": 90.282, "shear_modulus_gpa": 50.136, "electronic_dielectric_constant": 4.507, "hse06_gap_between_levels_at_gamma_ev": 4.706, "failures": [], "structure_from_the_learned_potential": {"cubic_cell_side_angstrom": 11.275, "positions_angstrom": {"Hf": [[2.149, 2.939, 6.687], [10.646, 0.851, 6.908], [9.325, 2.958, 9.477], [2.533, 10.811, 6.358], [8.946, 7.077, 2.256], [10.197, 5.985, 8.106], [8.845, 3.274, 1.899], [9.9, 3.46, 5.186], [4.027, 4.486, 8.842]], "O": [[6.289, 10.288, 10.281], [0.546, 10.85, 5.808], [8.081, 9.753, 3.948], [4.057, 6.616, 4.071], [6.991, 8.012, 9.425], [1.585, 5.951, 2.379], [7.57, 10.022, 1.252], [10.039, 8.859, 2.137], [9.468, 2.913, 0.099], [1.653, 10.196, 2.143], [6.496, 0.088, 7.84], [4.754, 3.132, 3.604], [9.423, 7.257, 4.329], [8.374, 6.734, 7.538], [8.295, 1.346, 2.484], [10.255, 11.153, 3.712], [1.412, 2.01, 10.822], [8.137, 3.825, 4.081], [0.522, 8.565, 4.132], [7.348, 9.089, 6.696], [2.219, 3.553, 8.753], [10.122, 10.975, 0.963], [3.026, 11.084, 9.87], [2.904, 8.29, 10.54], [7.042, 7.505, 1.785], [6.735, 5.876, 10.931], [8.918, 9.614, 10.267], [7.654, 2.961, 8.196], [5.306, 8.381, 0.355], [4.644, 4.019, 10.714], [6.288, 2.539, 5.661], [6.647, 7.425, 4.291], [8.294, 1.134, 9.853], [2.042, 6.663, 5.727], [10.638, 3.076, 3.201], [3.252, 8.134, 2.045], [11.22, 5.231, 4.359], [1.661, 0.871, 7.78], [2.045, 3.653, 4.575], [9.318, 10.811, 7.752], [11.047, 4.336, 9.436], [4.562, 10.583, 6.238], [4.859, 7.787, 6.458], [0.561, 7.062, 8.971], [4.065, 10.683, 0.92], [6.03, 5.358, 2.774], [2.102, 9.225, 7.574], [9.195, 1.8, 5.994], [3.316, 6.451, 8.192], [0.435, 4.163, 0.971], [10.761, 7.358, 6.648], [4.272, 6.114, 1.235], [10.028, 4.597, 6.8], [8.761, 5.086, 9.413], [2.287, 5.501, 10.776], [9.276, 5.244, 1.948], [0.3, 2.579, 6.151], [0.647, 7.883, 0.523], [3.496, 4.477, 6.673], [5.656, 5.246, 5.533], [2.654, 10.018, 4.506], [3.141, 1.528, 5.72], [4.784, 2.666, 8.181], [4.126, 0.592, 3.204], [4.507, 9.143, 8.721], [1.491, 1.016, 3.701], [10.776, 1.606, 8.839], [2.379, 3.067, 2.197], [9.056, 7.661, 0.242], [6.912, 3.465, 1.287], [5.135, 9.158, 3.175], [5.767, 5.383, 8.273], [0.378, 10.272, 10.235]], "Ta": [[6.32, 2.012, 7.408], [2.25, 6.957, 0.935], [3.916, 6.221, 5.913], [2.219, 7.83, 8.798], [5.729, 4.801, 0.75], [3.571, 10.14, 2.702], [0.277, 7.001, 5.061], [0.721, 10.518, 3.768], [5.519, 9.386, 7.187], [8.846, 10.896, 2.426], [5.14, 7.299, 2.656], [7.26, 6.193, 8.962], [8.04, 10.84, 9.081], [10.46, 9.222, 0.271], [6.221, 4.046, 4.284], [0.949, 4.16, 2.902], [7.226, 8.605, 0.056], [1.171, 3.932, 10.561], [1.318, 0.527, 9.683], [7.986, 8.317, 5.058], [4.44, 9.796, 10.607], [3.076, 2.107, 3.703]]}}, "structure_relaxed_by_dft": {"cubic_cell_side_angstrom": 10.972, "positions_angstrom": {"Hf": [[2.034, 2.883, 6.431], [10.344, 0.694, 6.261], [9.187, 3.03, 9.068], [2.446, 10.572, 5.825], [8.584, 6.932, 2.485], [10.088, 6.075, 8.045], [8.592, 3.166, 1.781], [9.614, 3.598, 5.033], [4.173, 4.226, 8.618]], "O": [[6.121, 10.072, 9.789], [0.465, 10.041, 5.631], [7.761, 9.444, 4.59], [4.129, 6.575, 4.093], [6.939, 7.344, 9.565], [1.788, 5.597, 2.271], [7.168, 9.832, 1.645], [9.677, 8.98, 2.75], [9.08, 2.682, 10.925], [0.906, 10.049, 1.831], [6.317, 0.141, 7.305], [4.507, 3.025, 2.798], [9.157, 6.929, 4.566], [8.084, 6.479, 7.142], [7.743, 1.47, 2.851], [9.861, 0.158, 4.172], [1.283, 1.888, 10.524], [7.906, 3.893, 3.934], [0.582, 7.89, 3.883], [7.377, 8.926, 7.247], [2.317, 3.289, 8.457], [9.482, 0.025, 1.369], [2.98, 10.938, 9.331], [2.759, 8.306, 10.342], [6.842, 7.114, 1.43], [5.769, 4.777, 10.02], [8.601, 9.72, 10.13], [7.564, 3.714, 7.83], [5.142, 8.43, 0.439], [3.6, 3.556, 10.706], [6.055, 2.286, 5.32], [6.846, 7.009, 3.851], [7.881, 1.367, 8.707], [2.125, 6.304, 5.68], [10.231, 2.899, 3.102], [3.212, 7.965, 2.034], [10.893, 5.028, 4.068], [1.464, 0.833, 7.215], [2.099, 3.536, 4.344], [9.483, 10.402, 7.548], [0.005, 4.276, 9.058], [4.37, 10.038, 5.834], [5.567, 7.6, 6.11], [0.553, 7.149, 8.933], [3.685, 10.561, 0.937], [5.765, 5.121, 2.544], [2.141, 9.06, 7.268], [8.66, 2.022, 6.109], [3.274, 6.303, 7.933], [0.365, 4.037, 0.827], [10.578, 7.485, 6.642], [4.183, 5.984, 1.007], [10.325, 4.897, 6.469], [8.744, 5.211, 9.384], [2.129, 5.633, 10.36], [8.935, 5.155, 1.873], [0.185, 2.485, 5.716], [0.512, 7.738, 0.833], [3.534, 4.242, 6.514], [5.534, 4.871, 5.14], [2.45, 9.408, 4.089], [3.26, 1.584, 5.609], [5.172, 2.624, 8.039], [4.282, 0.489, 3.401], [4.367, 8.707, 8.486], [1.581, 0.634, 3.952], [10.541, 1.632, 8.435], [2.003, 2.479, 2.066], [8.958, 7.954, 0.663], [6.632, 3.252, 1.19], [5.265, 8.89, 3.163], [5.468, 5.483, 7.56], [0.296, 10.14, 10.054]], "Ta": [[6.707, 2.096, 7.088], [2.126, 6.856, 0.914], [4.109, 5.997, 5.926], [2.268, 7.753, 8.543], [5.075, 4.235, 0.814], [3.734, 9.798, 2.722], [0.319, 6.61, 5.172], [0.366, 9.825, 3.651], [5.437, 9.281, 7.082], [8.314, 10.692, 2.935], [5.094, 7.03, 2.495], [7.045, 5.736, 8.624], [7.931, 10.432, 8.507], [10.347, 9.438, 0.679], [6.028, 3.637, 3.911], [0.893, 3.93, 2.691], [7.092, 8.631, 0.133], [1.421, 3.837, 10.241], [1.142, 0.619, 9.217], [7.644, 7.75, 5.406], [4.22, 9.745, 10.294], [2.993, 1.914, 3.577]]}}, "run_times": ["melt and quench on the learned potential PET-MAD-S 1.6 (with VASP's single points, to correct its pressure), 6 runs (104 atoms): 3,588 to 7,774 s each on 4 vCPUs (AMD EPYC, Intel Xeon).", "r²SCAN+rVV10 relaxation in VASP, 6 runs (104 atoms): 629 to 4,258 s each on 16 vCPUs (AMD EPYC).", "r²SCAN response to a field in VASP, 4 runs (104 atoms): 1,179 to 2,718 s each on 16 vCPUs (AMD EPYC, Intel Xeon).", "r²SCAN+rVV10 force constants in VASP, 4 runs (104 atoms): 636 to 1,041 s each on 16 vCPUs (AMD EPYC, Intel Xeon).", "r²SCAN+rVV10 elastic constants in VASP, 6 runs (104 atoms): 995 to 1,721 s each on 16 vCPUs (AMD EPYC).", "HSE06 levels in VASP, 4 runs (104 atoms): 279 to 391 s each on 16 vCPUs (AMD EPYC, Intel Xeon).", "r²SCAN optical spectrum in VASP, 4 runs (104 atoms): 546 to 1,014 s each on 16 vCPUs (AMD EPYC)."]}